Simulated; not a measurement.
{"formula": "BaZn3V2O8(OH)2", "space_group": "R-3m", "property": "point defect", "of": {"defect": "K on Ba's site"}, "method": {"name": "DD-RSH-CAM supercell at one k-point, with the atoms held where r²SCAN left them after a search in PBEsol, and corrected for its size", "program": "VASP 6.6.1, with our DFT code for the band gap and the permittivities, and pydefect 0.10.1 for the correction", "known_error": "Four deep acceptors' levels were 0.4 to 1.2 eV deeper than measured."}, "notes": ["VASP then ran DD-RSH-CAM on three of the defect's structures and on the perfect cell, with the atoms held. Those are the states that were stable in r²SCAN or might become so, and the hybrid hasn't tested any other charge. The valence-band top is the perfect cell's highest level, moved by r²SCAN's step from its k-point to the true top, and the gap of 6.7 eV is DD-RSH-CAM's by our DFT code. DD-RSH-CAM's share of exact exchange falls from 100% at short range to 26% at long range, which is the inverse of the crystal's electronic permittivity, and is half way between at 0.3 Å. Where a band edge is made of d levels whose shell isn't full, DD-RSH-CAM's gap can be far too wide: by 1 to 3 eV in the monoxides from MnO to NiO (Liu et al., 2020, J. Phys.: Condens. Matter 32, 015502). In our tests it is 0.7 eV too wide in TiO₂, whose shell is empty, and in LiCoO₂, whose cobalt has no moment, it is 6.5 eV where HSE06 gives 4.2.", "This K has no valence electron left to give once the defect's charge is −1, so at +1 the further holes are on the host's atoms. Only the nearest neighbours are listed, so longer bonds may be left out.", "The remaining notes are on the crystal's structure and ground state.", "In our tests on thirteen oxides of pentavalent V, the gap in r²SCAN was from 13% narrower than the measured one to 30% wider, and more often wider."], "caution": "Some of these results are doubtful; see the notes after them.", "structure": {"cell": {"a": 5.941, "c": 20.941}, "sites": [["Ba", "3a", 0, 0, 0], ["Zn", "9d", 0.5, 0, 0.5], ["V", "6c", 0, 0, 0.4121], ["O", "6c", 0, 0, 0.2102], ["O", "6c", 0, 0, 0.3326], ["O", "18h", 0.1607, 0.8393, 0.562], ["H", "6c", 0, 0, 0.2577]], "relaxed_in": "r²SCAN", "starting_structure": "a measured one from the Crystallography Open Database"}, "values": {"host_band_gap_eV": 6.67, "stable_charges": [1, -1], "further_charges_may_be_stable": true, "transition_levels": [{"charges": "+1/-1", "above_valence_band_eV": 0.61, "below_conduction_band_eV": 6.06}]}, "ground_state": {"method": "r²SCAN", "program": "our DFT code", "energy_above_hull_meV_per_atom": 0, "magnetic_order": "none"}, "notes_on_the_results": {"notes": ["By its imaginary polar vibration the perfect crystal would distort at 0 K, and these numbers are for the undistorted form.", "Charges from +1 to −1 were calculated, in a supercell of 72 atoms whose images lie 9.8 Å apart. There, at one mean-value k-point, away from Γ, VASP relaxed nine defect structures with PBEsol, and then, with r²SCAN, the best at each charge that the defect held. A relaxation stops, often at its first step in the second functional, once it is predicted to gain under 4 meV more in the first or 8 meV in the second, and that gain is counted. One that runs out of steps may have up to 50 meV left. The size correction (after Kumagai and Oba) uses a static permittivity taken as 12 to 54 by axis. In our DFT code's perturbation theory with r²SCAN a polar vibration is imaginary, at 21i cm⁻¹, so the crystal has no static permittivity of its own, and that vibration is taken as real and very soft.", "As the Fermi level rises through the gap, the defect's charge goes from +1 to −1. (+1/−1) lies 0.61 eV above the valence-band top and 6.06 eV below the conduction-band bottom. It takes more than one electron at once, but there the charge 0 lies 0.10 eV higher, so near that a negative U isn't shown.", "Counting from the valence-band top, the study from r²SCAN's energies, in HSE06's gap of 4.7 eV, has (0/−1) not settled.", "At a charge of −1, it has 12 O at 2.86 to 3.58 Å, where Ba had 12 O at 2.82 to 3.43 Å. At a charge of +1, it has 9 O at 2.67 to 3.21 Å and 1 Zn at 3.24 Å, where Ba had 12 O at 2.82 to 3.43 Å (of which 3 O are now 3.78 to 4.09 Å away), and lies 0.6 Å off the site, and 4 O atoms have moved 0.7 to 0.8 Å off their sites, and two O have formed a bond of 1.48 Å.", "At a charge of +1, DD-RSH-CAM leaves a force of 1.7 eV/Å, net of any in the perfect cell, on an atom, so that state might gain up to some tenths of an eV by relaxing."]}, "run_times": {"this_property": ["Our DFT code, r²SCAN DFPT permittivity and Born charges with their ground state (18 atoms, 50 k-points, further k-points of its own for the field's response): 11 s on 16 vCPUs (AMD EPYC).", "Our DFT code, RPA@r²SCAN dielectric matrix at one q-point with its ground state (18 atoms, 4 k-points, 890 empty bands, 150 eV screening cutoff): 17 s on 16 vCPUs (AMD EPYC).", "Our DFT code, DD-RSH-CAM single point (18 atoms, 25 k-points): 24 s on 16 vCPUs (AMD EPYC).", "Our DFT code, DD-RSH-CAM's screened stand-in single point with band energies (18 atoms, 25 k-points, bands at 3 k-points): 29 s on 16 vCPUs (AMD EPYC).", "Our DFT code, r²SCAN single point (18 atoms, 50 k-points): 10 s on 4 vCPUs (AMD EPYC).", "Our DFT code, HSE06 single point with band energies (18 atoms, 25 k-points, bands at 3 k-points): 56 s on 16 vCPUs (AMD EPYC).", "Our DFT code, r²SCAN single point with band energies (18 atoms, 108 k-points, bands at 4 k-points): 11 s on 4 vCPUs (AMD EPYC).", "Our DFT code, r²SCAN DFPT Γ-point phonons, permittivity and Born charges with their ground state (18 atoms, 50 k-points, further k-points of its own for the field's response): 32 s on 16 vCPUs (AMD EPYC).", "pydefect, finite-size charge corrections, 14 runs: 2 to 4 s each on 4 vCPUs (AMD EPYC), summing to 38 s.", "Its runs, timed or not, include those on the perfect crystal, and the semilocal search for the defect's structures."]}}